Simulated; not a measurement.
{"formula": "BaAuSn3", "space_group": "I4mm", "property": "phonon-limited electrical resistivity", "method": {"name": "Harmonic phonons and their coupling to the electrons by linear response in PBEsol, with spin–orbit coupling, and then the Boltzmann equation, whose result our own script scales to the converged plasma energy", "program": "dft", "known_error": "In our tests on 16 heavy metals it gave 0.6 to 1.3 times the measured resistivities, and typically 0.85 times."}, "notes": ["The mesh of phonons stands for a supercell 11 Å wide. The electrons' smearing of 0.4 eV, with which the phonons were calculated, can hide a weak charge-density wave. For the sums over the Fermi surface, the phonons and their coupling were interpolated onto a much denser mesh.", "The resistivity that is given without an axis is the inverse of the conductivity's mean over directions, the mean free path is a mean too, and the plasma energy a root mean square.", "In our tests on 19 superconductors, which were without spin–orbit coupling, λ in PBEsol missed the value inferred from experiment by a factor of 1.4 on average.", "It's in PBEsol since we don't run r²SCAN's linear response with spin–orbit coupling."], "caution": "Some of these results are doubtful; see the notes after them.", "values": {"resistivity_300K_microohm_cm": 20, "resistivity_by_axis_300K_microohm_cm": {"a": 15, "c": 77}, "resistivity_rise_300K_percent_per_K": 0.34, "resistivity_77K_microohm_cm": 4.3, "resistivity_of_8nm_wire_along_best_of_three_axes_300K_microohm_cm": 33, "current_weighted_mean_free_path_300K_nm": 13, "drude_lifetime_300K_fs": 13, "electronic_thermal_conductivity_by_wiedemann_franz_300K_W_per_m_K": 36, "plasma_energy_eV": 4.3, "plasma_energy_by_axis_eV": {"a": 5.1, "c": 2.1}, "root_mean_square_fermi_speed_1e6_m_per_s": 0.89, "states_of_both_spins_at_fermi_level_per_eV_per_atom": 0.25, "electron_phonon_coupling_lambda": 0.33, "transport_electron_phonon_coupling": 0.33, "phonon_energy_below_which_half_of_the_transport_coupling_lies_meV": 8.1, "phonon_energy_below_which_half_of_the_resistivity_at_77K_lies_meV": 7.6}, "structure": {"cell": {"a": 5.058, "c": 11.175}, "sites": [["Ba", "2a", 0, 0, 0], ["Au", "2a", 0, 0, 0.3547], ["Sn", "2a", 0, 0, 0.5992], ["Sn", "4b", 0, 0.5, 0.2479]], "relaxed_in": "r²SCAN", "starting_structure": "a measured one from the Crystallography Open Database"}, "ground_state": {"method": "r²SCAN", "program": "dft", "energy_above_hull_meV_per_atom": 0, "magnetic_order": "none"}, "notes_on_the_results": {"notes": ["The values aren't for the structure given, but for the one to which it relaxes again in PBEsol without spin–orbit coupling, where its volume is 3.0% smaller.", "In μΩ cm, the resistivity is 1207 times the transport coupling, λ_tr, over the square of the plasma energy in eV, times 0.99 for how fully 300 K excites the phonons, and times 0.95 for the rest: the current favours the states that scatter least, and the bands change within kT of the Fermi level. The rise with temperature and the value at 77 K are by Ziman's formula, which at 77 K lay 10 to 80% above the full Boltzmann equation in our tests.", "The wire is a square one along a, the best of three directions at right angles, whose walls scatter every electron diffusely. Wires in other directions may differ: in our two tests on cubic metals, they gave up to 7% more in NiAl, and about twice as much in ReO₃.", "The mean free path isn't scaled to the converged plasma energy, and its convergence with the mesh for the Fermi surface wasn't checked. With an eighth of the points on the mesh for the Fermi surface, the resistivity comes out within 1%, and the wire's differs by under 1%. The full mesh's density of states is within 3% of the converged one. The phonons' own mesh wasn't refined. The phonons were calculated directly at none of the wavevectors that would double the primitive cell, so an instability there could be missed."]}, "run_times": {"this_property": ["PBEsol single point, 2 runs (5 atoms): 6 s (75 k-points) and 11 s (600 k-points) on 4 vCPUs (AMD EPYC).", "PBEsol relaxation (5 atoms, 256 k-points, 5 steps): 13 s on 4 vCPUs (AMD EPYC).", "PBEsol+SOC DFPT electron–phonon coupling with its ground state, Boltzmann resistivity and Eliashberg equations (5 atoms, 243 k-points, 9-point q-mesh, 4,608-point fine k- and q-mesh): 2.4 h on 60 vCPUs (Intel Xeon).", "Together these used 144 vCPU-hours."]}}